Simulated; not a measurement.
{"formula": "Hg2TlF", "space_group": "Pmmn", "property": "effective masses", "method": {"name": "r²SCAN+rVV10 without spin–orbit coupling or phonons, as the bare bands' conductivity masses, averaged over each edge's carriers at 300 K", "program": "The DFT code and BoltzTraP2 26.3.1", "known_error": "In our tests against HSE06 with spin–orbit coupling, r²SCAN's mean masses were 8% off for the electrons of 12 semiconductors and 13% off for the holes of nine, which were mostly too light."}, "notes": ["A carrier's mass is the harmonic mean over directions.", "The distance to the next band is the least at one k-point, among the states within 0.1 eV of the edge.", "Spin–orbit coupling on its heavy atoms can change the masses markedly.", "Coordinates of k are in the reciprocal axes of the conventional cell."], "caution": "The crystal's structure or ground state is in some doubt; see the notes after the results.", "structure": {"origin_choice": 2, "cell": {"a": 3.518, "b": 3.647, "c": 15.439}, "sites": [["Hg", "2a", 0.25, 0.25, 0.0684], ["Hg", "2a", 0.25, 0.25, 0.798], ["Tl", "2b", 0.25, 0.75, 0.6049], ["F", "2b", 0.25, 0.75, 0.4457]], "relaxed_in": "r²SCAN+rVV10", "starting_structure": "a calculated one from the Alexandria database"}, "values": {"electron_mass_mₑ": 0.3, "electron_masses_by_direction_mₑ": {"along a": 0.13, "along b": 0.54, "along c": 1.5}, "electron_density_of_states_mass_mₑ": 0.93, "effective_density_of_conduction_states_at_300_K_per_cm3": 2.3e+19, "conduction_bottom_at": "near k = (0.43, 0, 0.5)", "distance_to_the_next_conduction_band_eV": 0.0, "hole_mass_mₑ": 0.6, "hole_masses_by_direction_mₑ": {"along c": 0.38, "along a": 0.51, "along b": 2.4}, "hole_density_of_states_mass_mₑ": 2.1, "effective_density_of_valence_states_at_300_K_per_cm3": 7.6e+19, "valence_top_at": "near k = (0.21, 0.13, 0)", "distance_to_the_next_valence_band_eV": 1.29}, "ground_state": {"method": "r²SCAN+rVV10", "program": "dft", "energy_above_hull_meV_per_atom": 54, "magnetic_order": "none"}, "notes_on_the_results": {"notes": ["The remaining notes are on the crystal's structure and ground state.", "The crystal's strongest bonds, judged by their lengths, formed layers before its relaxation, and now form a three-dimensional network.", "In r²SCAN+rVV10, a gap as narrow as this crystal's is often half the real one, or less."]}, "run_times": {"this_property": ["r²SCAN+rVV10 single point with band energies, 2 runs (8 atoms, 140 k-points): 26 s (bands at 60 k-points) and 30 s (bands at 2 k-points) on 4 vCPUs (Intel Xeon).", "r²SCAN+rVV10 single point with band energies, 5 runs (8 atoms, 140 k-points): from 14 s (bands at 278 k-points) to 24 s (bands at 320 k-points) on 16 vCPUs, summing to 90 s.", "BoltzTraP2, band interpolation and Boltzmann transport (8 atoms, 3 bands, 795 irreducible k-points): 30 s on 4 vCPUs (AMD EPYC).", "Together these used 30 vCPU-minutes."]}}